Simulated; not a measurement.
{"formula": "La2ZnPtO6", "space_group": "P2_1/c", "property": "point defect", "of": {"defect": "Zn vacancy"}, "method": {"name": "DD-RSH-CAM supercell at one k-point, with the atoms held where r²SCAN left them after a search in PBEsol, and corrected for its size", "program": "VASP 6.6.1, with our DFT code for the band gap and the permittivities, and pydefect 0.10.1 for the correction", "known_error": "This sort of defect wasn't checked systematically, but donors' levels deeper than 0.1 eV were 0.4 eV from measured ones on average, and anion vacancies' 0.2 eV."}, "notes": ["Charges from +2 to −2 were calculated, in a supercell of 80 atoms whose images lie 11.2 Å apart. There, at one mean-value k-point, away from Γ, VASP relaxed 32 defect structures with PBEsol, and then, with r²SCAN, the best at each charge that the defect held. A relaxation stops, often at its first step in the second functional, once it is predicted to gain under 4 meV more in the first or 8 meV in the second, and that gain is counted. One that runs out of steps may have up to 50 meV left. The size correction (after Kumagai and Oba) uses a static permittivity of 20 to 21 by axis.", "At a charge of 0 or above, the vacancy's holes can bond the anions around it in many ways. So further starting structures brought those anions together, or moved one towards the empty site. The most promising new structures, if any, were also relaxed in r²SCAN, and count where it finds them clearly lower. A still lower one isn't ruled out.", "The remaining notes are on the crystal's structure and ground state.", "The gap of an oxide of Zn, Cd, In or tetravalent Sn in r²SCAN is often half the real one."], "values": {"host_band_gap_eV": 4.26, "stable_charges": [0, -1, -2], "further_charges_may_be_stable": true, "transition_levels": [{"charges": "0/-1", "above_valence_band_eV": null, "below_conduction_band_eV": null}, {"charges": "-1/-2", "above_valence_band_eV": 0.79, "below_conduction_band_eV": 3.48}]}, "structure": {"cell": {"a": 5.591, "b": 5.7, "c": 9.703, "beta": 125.19}, "sites": [["La", "4e", 0.2607, 0.0494, 0.7495], ["Zn", "2a", 0, 0, 0], ["Pt", "2d", 0.5, 0, 0.5], ["O", "4e", 0.1648, 0.0213, 0.2525], ["O", "4e", 0.2553, 0.7037, 0.0464], ["O", "4e", 0.3462, 0.2106, 0.0475]], "relaxed_in": "r²SCAN", "starting_structure": "a calculated one from the Open Quantum Materials Database"}, "ground_state": {"method": "r²SCAN", "program": "our DFT code", "energy_above_hull_meV_per_atom": 0, "magnetic_order": "none"}, "notes_on_the_results": {"notes": ["VASP then ran DD-RSH-CAM on two of the defect's structures and on the perfect cell, with the atoms held. Those are the states that were stable in r²SCAN or might become so, and the hybrid hasn't tested any other charge. The valence-band top is the perfect cell's highest level, moved by r²SCAN's step from its k-point to the true top, and the gap of 4.3 eV is DD-RSH-CAM's by our DFT code. These values leave out spin–orbit coupling, which narrows the ground state's gap by 0.10 eV. DD-RSH-CAM's share of exact exchange falls from 100% at short range to 17% at long range, which is the inverse of the crystal's electronic permittivity, and is half way between at 0.3 Å. Where a band edge is made of d levels whose shell isn't full, DD-RSH-CAM's gap can be far too wide: by 1 to 3 eV in the monoxides from MnO to NiO (Liu et al., 2020, J. Phys.: Condens. Matter 32, 015502). In our tests it is 0.7 eV too wide in TiO₂, whose shell is empty, and in LiCoO₂, whose cobalt has no moment, it is 6.5 eV where HSE06 gives 4.2.", "As the Fermi level rises through the gap, the defect's charge goes from 0 to −1, then −2. (0/−1) isn't settled: at a charge of 0, a further hole may well be held like the one before it, but this method can't show by how much. (−1/−2) lies 0.79 eV above the valence-band top and 3.48 eV below the conduction-band bottom. It isn't known whether the defect can turn positive.", "Counting from the valence-band top, the study from r²SCAN's energies, in HSE06's gap of 3.3 eV, has (0/−1) not settled; (−1/−2) at 0.58 eV. That puts (−1/−2) 2.77 eV below HSE06's conduction-band bottom. That study's energy at a charge of −1 isn't plain r²SCAN's, whose self-interaction tends to spread a carrier. The trapped hole's energy is taken from its orbital, as calculated in the same structure without that carrier.", "At a charge of −2, its 6 nearest O (at first 2.07 to 2.09 Å away) move about 0.1 Å outwards. At a charge of −1, with one unpaired electron and 67% of the atoms' spin on one Pt and one O, its 6 nearest O (at first 2.07 to 2.09 Å away) move about 0.1 Å outwards.", "With self-interaction taken out, the study in r²SCAN traps a hole 0.58 eV from the valence-band top, at a charge of −1. Methods can differ by half an eV or more on such a carrier, even on one structure."]}, "run_times": {"this_property": ["Our DFT code, r²SCAN DFPT permittivity and Born charges with their ground state (20 atoms, 75 k-points, further k-points of its own for the field's response): 26 s on 16 vCPUs (AMD EPYC).", "Our DFT code, RPA@r²SCAN dielectric matrix at one q-point with its ground state (20 atoms, 2 k-points, 1,054 empty bands, 150 eV screening cutoff): 22 s on 16 vCPUs (AMD EPYC).", "Our DFT code, DD-RSH-CAM single point (20 atoms, 32 k-points): 2.1 min on 16 vCPUs (AMD EPYC).", "Our DFT code, r²SCAN single point (20 atoms, 36 k-points): 14 s on 4 vCPUs (AMD EPYC).", "Our DFT code, HSE06 single point (20 atoms, 32 k-points): 90 s on 16 vCPUs (AMD EPYC).", "Our DFT code, r²SCAN single point with band energies (20 atoms, 72 k-points, bands at 4 k-points): 20 s on 4 vCPUs (AMD EPYC).", "Our DFT code, r²SCAN DFPT Γ-point phonons, permittivity and Born charges with their ground state (20 atoms, 75 k-points, further k-points of its own for the field's response): 84 s on 16 vCPUs (AMD EPYC).", "pydefect, finite-size charge corrections, 29 runs: 2 to 9 s each on 4 vCPUs, summing to 88 s.", "Its runs, timed or not, include those on the perfect crystal, and the semilocal search for the defect's structures."]}}